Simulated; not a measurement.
{"formula": "Ni2MnSnO6", "space_group": "R3", "property": "electric field gradients and quadrupole couplings", "method": {"name": "r²SCAN+U (U = 2.4 eV on Ni and 1.7 eV on Mn)", "program": "our DFT code", "known_error": "In our tests on 74 crystals, none a known magnet or with a U, 83 quadrupole couplings lay typically 10% from the measured ones, but small ones can be far off, and in four salts with nearly degenerate d orbitals Fe's Mössbauer splittings were mostly 1.6 to 3 times too large."}, "notes": ["The gradients are for atoms at rest. Vzz is the tensor's principal value of largest size. A coupling is the size of eQVzz/h, for the isotope's tabulated quadrupole moment Q (Stone, IAEA, INDC(NDS)-0833, 2021). A site's number counts its element's sites in the structure's order.", "Spin–orbit coupling is left out, which can move the gradients at and beside Sn. In our tests it moved some heavy elements' by next to nothing, and Bi's in Bi₂Se₃ by over half.", "The gradients are those of the magnetic state, whose order, uneven filling of the orbitals or slight distortion can give a site a gradient or an asymmetry that the structure's symmetry forbids. Where it makes a site's atoms differ, the largest is given. An NQR line leaves out the hyperfine field of that order, which would split it.", "The remaining notes are on the crystal's structure and ground state.", "In our tests on oxides, the gap in r²SCAN with a U missed measured ones by 0.5 eV on average, and was about as often too wide as too narrow.", "r²SCAN+U can choose the wrong magnetic order, or give one to a crystal that really has none."], "caution": "Some of these results are doubtful; see the notes after them.", "structure": {"cell": {"a": 5.086, "c": 13.675}, "sites": [["Ni", "3a", 0, 0, 0], ["Ni", "3a", 0, 0, 0.4973], ["Mn", "3a", 0, 0, 0.699], ["Sn", "3a", 0, 0, 0.204], ["O", "9b", 0.0331, 0.6931, 0.7674], ["O", "9b", 0.0436, 0.3721, 0.2722]], "relaxed_in": "r²SCAN+U (U = 2.4 eV on Ni and 1.7 eV on Mn)", "starting_structure": "a calculated one from the Alexandria database"}, "values": {"sites": {"Ni1": {"Vzz_1e21_V_per_m2": 0.055, "asymmetry": 0.0, "isotope": "61Ni", "quadrupole_coupling_size_MHz": 0.217, "highest_NQR_line_MHz": 0.108}, "Ni2": {"Vzz_1e21_V_per_m2": -0.16, "asymmetry": 0.0, "isotope": "61Ni", "quadrupole_coupling_size_MHz": 0.627, "highest_NQR_line_MHz": 0.313}, "Mn": {"Vzz_1e21_V_per_m2": 0.36, "asymmetry": 0.0, "Vzz_axis": "along c", "isotope": "55Mn", "quadrupole_coupling_size_MHz": 2.89, "highest_NQR_line_MHz": 0.868}, "Sn": {"Vzz_1e21_V_per_m2": 2.35, "asymmetry": 0.0}, "O1": {"Vzz_1e21_V_per_m2": 7.23, "asymmetry": 0.62, "isotope": "17O", "quadrupole_coupling_size_MHz": 4.47, "highest_NQR_line_MHz": 1.26}, "O2": {"Vzz_1e21_V_per_m2": 6.96, "asymmetry": 0.63, "isotope": "17O", "quadrupole_coupling_size_MHz": 4.31, "highest_NQR_line_MHz": 1.21}}}, "ground_state": {"method": "r²SCAN+U", "program": "our DFT code", "energy_above_hull_meV_per_atom": 64, "magnetic_order": "ferrimagnetic"}, "notes_on_the_results": {"notes": ["By Löwdin's projections, Mn's d orbitals hold 4.94 electrons, and dxy + dx²−y² − (dxz + dyz)/2 − dz² is 0.00, with z along the axis of Vzz. These counts move charge from anions to cations, so they compare only between sites with like neighbours, and to about 0.03 electron. A positive imbalance makes Vzz more positive, but uneven p orbitals, which aren't counted, often outweigh it.", "The gradient at Ni1 and Ni2 is less sure than the known error says. In our repeats of gradients over 0.3 × 10²¹ V/m² that passed our other checks, our DFT code's and VASP's sizes differed by over a quarter at 17 of 48 sites of Ni and 12 of 44 of Ir, against 4% of all others."]}, "run_times": {"this_property": ["Our DFT code, r²SCAN+U single point with electric field gradients (10 atoms, 432 k-points, spin-polarised): 26 s on 16 vCPUs (AMD EPYC).", "Our DFT code, r²SCAN+U single point (10 atoms, 432 k-points, spin-polarised): 32 s on 16 vCPUs (AMD EPYC).", "Together these used 15 vCPU-minutes."]}}